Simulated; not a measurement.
{"formula": "In2SiF6", "space_group": "Fmmm", "property": "electric field gradients and quadrupole couplings", "method": {"name": "r²SCAN+rVV10", "program": "dft", "known_error": "In our tests on 74 crystals, 83 quadrupole couplings of various elements lay typically 10% from the measured ones, and within 25% four times in five, though small ones can be far off."}, "notes": ["The gradients are for atoms at rest. Vzz is the tensor's principal value of largest size. A coupling is the size of eQVzz/h, for the isotope's tabulated quadrupole moment Q (Stone, IAEA, INDC(NDS)-0833, 2021). A site's number counts its element's sites in the structure's order.", "Spin–orbit coupling is left out, which can move the gradients at and beside In. In our tests it moved some heavy elements' by next to nothing, and Bi's in Bi₂Se₃ by over half.", "The remaining notes are on the crystal's structure and ground state.", "The gap of a halide in r²SCAN+rVV10 is typically 25 to 35% too narrow, by our tests."], "values": {"sites": {"In": {"Vzz_1e21_V_per_m2": -7.2, "asymmetry": 0.35, "Vzz_axis": "along c", "isotope": "115In", "quadrupole_coupling_size_MHz": 134, "highest_NQR_line_MHz": 22.2}, "Si": {"Vzz_1e21_V_per_m2": 1.43, "asymmetry": 0.1}, "F1": {"Vzz_1e21_V_per_m2": 10.6, "asymmetry": 0.67}, "F2": {"Vzz_1e21_V_per_m2": 12.8, "asymmetry": 0.06}}}, "structure": {"cell": {"a": 6.041, "b": 7.084, "c": 13.273}, "sites": [["In", "8i", 0, 0, 0.3417], ["Si", "4a", 0, 0, 0], ["F", "8g", 0.2837, 0, 0], ["F", "16m", 0, 0.1666, 0.0906]], "relaxed_in": "r²SCAN+rVV10", "starting_structure": "a guess, made by putting other elements into another crystal's structure, and relaxing or resizing it with learned potentials"}, "ground_state": {"method": "r²SCAN+rVV10", "program": "dft", "energy_above_hull_meV_per_atom": 0, "magnetic_order": "none"}, "notes_on_the_results": {"notes": ["By Löwdin's projections, In's p orbital along the axis of Vzz holds 0.30 electrons, and the two across it 0.19 each on average. These counts move charge from anions to cations, so they compare only between sites with like neighbours, and to about 0.03 electron. In our tests an imbalance of under 0.2 electron followed the gradient poorly.", "The remaining notes are on the crystal's structure and ground state.", "The crystal's relaxation began in space group C2/m with 9 atoms in the primitive cell, and ended within 0.03 Å of the higher symmetry of space group Fmmm."]}, "run_times": {"this_property": ["r²SCAN+rVV10 single point with electric field gradients (9 atoms, 300 k-points): 12 s on 4 vCPUs (AMD EPYC).", "r²SCAN+rVV10 single point (9 atoms, 300 k-points): 23 s on 4 vCPUs (AMD EPYC).", "Together these used 2.3 vCPU-minutes."]}}